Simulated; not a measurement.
{"formula": "SrIrGa3", "space_group": "Cmcm", "property": "optical response and colour of a metal", "method": {"name": "r²SCAN", "program": "dft", "known_error": "In our tests on 21 metals, its reflectance near 633 nm missed the measured one by 4 percentage points in the median, but by 19 to 28 in copper, TiN and AuAl₂, and in an earlier test by 38 in VN."}, "notes": ["The spectrum is that of independent particles, without local fields or spin–orbit coupling. The free electrons' damping isn't calculated, but taken as 0.1 eV. The transitions between bands are smeared by 0.1 eV, and their lifetimes, which would smooth peaks and dips, are left out.", "A reflectance is a flat surface's at normal incidence, and the colour is that of its mirror reflection in daylight. They and ε are means over polarisations. The film is free-standing and has that mean ε, and the sunlight is AM1.5G. The sphere is far smaller than the wavelength, and a value for a range is a mean over photon energy.", "The lowest plasmon is taken as the first energy at which ε₁ rises through zero with an ε₂ under 2, or under 5 if that zero is sharp. The strongest peak of energy loss can lie far higher. Over 8 eV ε₁ often grazes zero, so the plasmon can be many eV wide, and another zero could have counted. Its energy hasn't been tested against measurement."], "values": {"unscreened_plasma_energy_of_free_electrons_eV": 3.46, "least_unscreened_plasma_energy_over_polarisations_eV": 3.18, "polarisation_of_plasmon_and_onset": "along c", "lowest_plasmon_eV": 13.05, "interband_onset_eV": null, "reflectance_percent": {"450 nm": 50, "550 nm": 58, "633 nm": 61, "650 nm": 60}, "permittivity_at_633_nm": {"ε1": -5.2, "ε2": 25}, "interband_ε2": {"0.5 eV": 54, "0.75 eV": 36, "1 eV": 35, "1.25 eV": 25, "1.5 eV": 23, "2 eV": 23, "3 eV": 11, "5 eV": 7.0}, "plasmonic_quality_−ε1/ε2_at_633_nm": 0.21, "colour_CIELAB": {"L*": 81, "a*": 0, "b*": 7, "C*": 7}, "sunlight_absorbed_by_an_opaque_piece_percent": 42, "daylight_through_a_10_nm_film_percent": 25, "width_of_hyperbolic_range_eV": 0.0, "absorption_of_a_small_sphere_in_water_um2_per_um3": {"400 to 700 nm": 18, "700 to 1350 nm": 5.4}, "mean_interband_ε2_from_800_to_2500_nm": 32}, "structure": {"cell": {"a": 6.309, "b": 10.355, "c": 6.12}, "sites": [["Sr", "4c", 0, 0.2425, 0.25], ["Ir", "4c", 0, 0.8955, 0.25], ["Ga", "4c", 0, 0.6621, 0.25], ["Ga", "8e", 0.2658, 0, 0]], "relaxed_in": "r²SCAN", "starting_structure": "a calculated one from the Alexandria database"}, "ground_state": {"method": "r²SCAN", "program": "dft", "energy_above_hull_meV_per_atom": 22, "magnetic_order": "none"}, "notes_on_the_results": {"notes": ["The free electrons' plasma energy is 3.46 eV (3.2 along a, 3.2 along b and 3.9 along c). The plasmon is given for light polarised along c, where the crystal conducts best. That polarisation's ε₁ first rises through zero at 1.32 eV, but with an ε₂ of 19 that is too damped to count as a plasmon. The lowest zero that is sharp, or has little loss, is the plasmon at 13.05 eV.", "For light polarised along c, the ε₂ of the transitions between bands is already over 1 at 0.3 eV, the lowest energy that is looked at, so no onset is given. A clear window, in which it stays under 1 just above the plasmon, is looked for only where the plasmon lies under 5 eV.", "At 633 nm, by axis, ε is −4.0 + 22i along a, −11 + 29i along b and −0.70 + 22i along c. Depending on the polarisation, it reflects 59% along a, 67% along b and 56% along c, a contrast of 11 points.", "The absorption of a small sphere of it in water has no strong, clear peak between 0.5 and 5 eV, but rises to 72 μm² per μm³ by 5 eV. The sphere's plasmon needs ε₁ near −3.5 and a small ε₂.", "From 3.80 eV to 4.15 eV, ε₁ is negative for one polarisation and positive for another, and that is the widest of several such stretches. But to count as hyperbolic it has to be larger in size than ε₂ in both, and no such range is 0.05 eV wide. Within that stretch it comes nearest at 3.92 eV, where ε is −1.7 + 9.8i along a, 0.70 + 7.8i along b and −0.79 + 11i along c."]}, "run_times": {"this_property": ["r²SCAN single point with independent-particle optics (10 atoms, 300 k-points, 150-point k-mesh for the optics, 145 bands, k·p interpolation between the k-points): 1.7 min on 4 vCPUs (AMD EPYC)."]}}